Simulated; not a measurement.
{"formula": "Cs4SrHg3F12", "space_group": "Im-3m", "property": "effective masses", "method": {"name": "r²SCAN without spin–orbit coupling or phonons, as the bare bands' conductivity masses, averaged over each edge's carriers at 300 K", "program": "The DFT code and BoltzTraP2 26.3.1", "known_error": "In our tests against HSE06 with spin–orbit coupling, r²SCAN's mean masses were 8% off for the electrons of 12 semiconductors and 13% off for the holes of nine, which were mostly too light."}, "notes": ["The distance to the next band is the least at one k-point, among the states within 0.1 eV of the edge.", "Spin–orbit coupling on its heavy atoms can change the masses markedly.", "The calculated cell is nearly 4 copies of a smaller one. That folds the bands, so the next band can be the same one, brought from another wavevector.", "The remaining notes are on the crystal's structure and ground state.", "The gap of a halide in r²SCAN is typically 25 to 35% too narrow, by our tests.", "With spin–orbit coupling a gap in r²SCAN is usually too narrow, so it needn't be nearer the real one than the gap without."], "values": {"electron_mass_mₑ": 0.55, "electron_density_of_states_mass_mₑ": 0.54, "effective_density_of_conduction_states_at_300_K_per_cm3": 1e+19, "distance_to_the_next_conduction_band_eV": 2.14, "hole_mass_mₑ": 0.93, "hole_density_of_states_mass_mₑ": 0.91, "effective_density_of_valence_states_at_300_K_per_cm3": 2.2e+19, "distance_to_the_next_valence_band_eV": 0.59}, "structure": {"cell": {"a": 9.258}, "sites": [["Cs", "8c", 0.25, 0.25, 0.25], ["Sr", "2a", 0, 0, 0], ["Hg", "6b", 0, 0.5, 0.5], ["F", "12d", 0.25, 0, 0.5], ["F", "12e", 0.2551, 0, 0]], "relaxed_in": "r²SCAN", "starting_structure": "a calculated one from the Alexandria database"}, "ground_state": {"method": "r²SCAN", "program": "dft", "energy_above_hull_meV_per_atom": 12, "magnetic_order": "none"}, "run_times": {"this_property": ["r²SCAN single point with band energies (20 atoms, 3×3×3 k-mesh, bands at 10 k-points): 19 s on 4 vCPUs (Intel Xeon).", "r²SCAN single point with band energies, 4 runs (20 atoms, 3×3×3 k-mesh): from 9 s (bands at 42 k-points) to 35 s (bands at 320 k-points) on 16 vCPUs (Intel Xeon), summing to 81 s.", "BoltzTraP2, band interpolation and Boltzmann transport (20 atoms, 3 bands, 60 irreducible k-points): 4 s on 4 vCPUs (AMD EPYC).", "Together these used 23 vCPU-minutes."]}}